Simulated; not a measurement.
{"formula": "BaAlGeF", "space_group": "P4/nmm", "property": "surface energy and work function", "of": {"face": "(1 0 0)", "termination": "BaAlGeF, with BaAlGeF at 2.11 Å beneath it as cut"}, "method": {"name": "r²SCAN on a slab", "program": "dft", "known_error": "In our r²SCAN tests, work functions were 0.2 eV too low on average and up to 0.7 (37 faces of 16 crystals), and five elements' mean surface energies within 21% of measurement; compounds' are untested."}, "notes": ["Those differ slightly, which adds to the error of any difference between the runs, and can by itself fail a check.", "The surface stress is rough: in our test on one face of a metal, it went from 0.8 to 1.9 N/m with the mesh and the thickness.", "The cut breaks 9.6 Ba–Ge (3.52 Å), 4.8 Al–Al (2.99 Å), 4.8 Al–Ge (2.61 Å) and 4.8 Ba–F (2.63 Å) bonds per nm², for the two new faces together.", "The slab is bare and stoichiometric. A learned potential (PET-OMat) chose its cut and starting positions, from which r²SCAN relaxed it. A reconstruction may have been missed, and no other thickness was tried."], "caution": "The crystal's structure or ground state is in some doubt; see the notes after the results.", "values": {"surface_energy_J_per_m2": 0.7, "work_function_eV": 3.11, "tensile_surface_stress_averaged_over_directions_N_per_m": 0.2, "outer_atoms_move_out_from_slab_middle_A": {"Ba": -0.05, "Al": -0.32, "Ge": 0.03, "F": 0.14}}, "structure": {"origin_choice": 2, "cell": {"a": 4.227, "c": 9.894}, "sites": [["Ba", "2c", 0.25, 0.25, 0.3418], ["Al", "2a", 0.75, 0.25, 0], ["Ge", "2c", 0.25, 0.25, 0.8452], ["F", "2b", 0.75, 0.25, 0.5]], "relaxed_in": "r²SCAN", "starting_structure": "a calculated one from the Materials Project", "slab": {"atoms": 24, "thickness_A": 12.7, "surface_cell": {"a": 4.23, "b": 9.89, "gamma": 90.0}}}, "ground_state": {"method": "r²SCAN", "program": "dft", "energy_above_hull_meV_per_atom": 0, "magnetic_order": "none"}, "notes_on_the_results": {"notes": ["The remaining notes are on the crystal's structure and ground state.", "The ground state's bands, in r²SCAN, touch or overlap only slightly, and that functional can close a real gap."]}, "run_times": {"this_property": ["The learned potential PET-OMat, first guess at the structure, which DFT may not use (8 atoms): 11 s on 4 vCPUs (AMD EPYC).", "The learned potential PET-OMat, screening and relaxations of candidate slabs, 3 runs (at most 112 atoms): from 22 s (1 face) to 4.0 min (13 faces) on 16 vCPUs, summing to 4.8 min.", "r²SCAN relaxation in a fixed cell, 2 runs (cell with vacuum): 28 s (24 atoms, 36 k-points, 6 steps) and 33 s (32 atoms, 27 k-points, 5 steps) on 16 vCPUs (AMD EPYC).", "r²SCAN single point, 3 runs: from 16 s (16 atoms, 700 k-points) to 44 s (32 atoms, 65 k-points, cell with vacuum) on 16 vCPUs (AMD EPYC), summing to 98 s.", "r²SCAN single point, 2 runs (8 atoms): 46 s (1,248 k-points) and 77 s (1,365 k-points) on 4 vCPUs (AMD EPYC).", "r²SCAN relaxation in a fixed cell (32 atoms, 49 k-points, cell with vacuum, 6 steps): 4.0 min on 16 vCPUs (AMD EPYC).", "r²SCAN single point (32 atoms, 100 k-points, cell with vacuum): 68 s on 16 vCPUs (AMD EPYC).", "Together these used 3.5 vCPU-hours.", "These runs were for 3 cuts of its faces together."]}}